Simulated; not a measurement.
{"formula": "Pd2ZnAl3", "space_group": "P4/mmm", "property": "relaxed structure and formation energy", "method": {"name": "r²SCAN", "program": "dft", "known_error": "On alloys and other crystals with few anions or none in our tests, it missed measured formation enthalpies by 0.05 eV per atom and volumes by 1.5% on average. Its competing phases and elements may have used any of our builds. Put on one zero, their energies agreed within 0.13 meV per atom in nine of ten, but about one magnetic run in fifty ended in another state."}, "notes": ["A learned potential took the relaxation's first steps, and DFT finished it. No distortion of lower symmetry was looked for, except any that an order of spins or orbitals brings, so the crystal may be unstable against one.", "The hull is built from a list of measured and predicted phases of these elements, in the same method. Most of those were relaxed by a learned potential and then loosely by DFT, which in a few left the potential's cell as it was.", "In our tests the cohesive energies of 22 transition metals missed by 0.4 eV per atom on average, and a compound carries its elements' errors in proportion.", "The states at the Fermi level are averaged over about 0.1 eV.", "A label such as Al1 counts that element's sites, in the structure's order.", "The formation energy is relative to fcc Pd (ferromagnetic in r²SCAN, unlike the real metal; the moments lower that metal by about 10 meV per Pd atom), hcp Zn and fcc Al.", "Our list of phases has no other structure of this formula, so none was compared."], "values": {"formation_energy_eV_per_atom": -0.587, "energy_above_hull_meV_per_atom": 83, "cohesive_energy_eV_per_atom": 3.99, "band_gap_eV": 0.0, "states_at_fermi_level_per_eV_per_atom": 0.18, "unenhanced_sommerfeld_coefficient_mJ_per_K2_per_mol_of_atoms": 0.42, "density_g_per_cm3": 6.89, "volume_Å3_per_atom": 14.43, "magnetic_order": "none", "dimensions_of_bonding": 3, "is_polar": false, "nearest_neighbours_Å": {"Pd–Al": 2.62, "Zn–Al": 2.68}, "neighbours": {"Pd": "8 Al (4 at 2.62 and 4 at 2.70 Å), 1 Zn at 2.78 Å and 1 Pd at 2.97 Å", "Zn": "8 Al at 2.68 Å and 2 Pd at 2.78 Å", "Al1": "8 Pd at 2.70 Å and 6 Al (2 at 2.82 and 4 at 3.19 Å)", "Al2": "4 Pd at 2.62 Å, 4 Zn at 2.68 Å and 2 Al at 2.82 and 2.88 Å"}, "shortest_distances_of_other_pairs_Å": {"Zn–Zn": 3.19}, "lowest_mixture_of_other_formulas": [{"formula": "Pd2Al3", "space_group": "P-3m1", "share_of_atoms": 0.833, "formation_energy_eV_per_atom": -0.804, "structure_is_from": "the Materials Project"}, {"formula": "Zn", "share_of_atoms": 0.167}], "energy_above_that_mixture_meV_per_atom": 83}, "structure": {"cell": {"a": 3.187, "c": 8.525}, "sites": [["Pd", "2g", 0, 0, 0.326], ["Zn", "1a", 0, 0, 0], ["Al", "1d", 0.5, 0.5, 0.5], ["Al", "2h", 0.5, 0.5, 0.1691]], "relaxed_in": "r²SCAN", "before_relaxation": {"source": "a calculated one from the Alexandria database", "space_group": "P4/mmm", "cell": {"a": 3.217, "c": 8.588}, "sites": [["Pd", "2g", 0, 0, 0.3269], ["Zn", "1a", 0, 0, 0], ["Al", "1d", 0.5, 0.5, 0.5], ["Al", "2h", 0.5, 0.5, 0.1681]]}}, "notes_on_the_results": {"notes": ["No lower state came from starting with parallel spins."]}, "run_times": {"relaxation_and_ground_state": ["The learned potential PET-MAD, first guess at the structure, which DFT may not use (6 atoms): 12 s on 4 vCPUs (Intel Xeon).", "r²SCAN single point, 5 runs (6 atoms): from 5 s (384 k-points, light settings) to 9 s (968 k-points) on 4 vCPUs (AMD EPYC), summing to 37 s.", "r²SCAN relaxation (6 atoms, 384 k-points, 6 steps): 13 s on 4 vCPUs (AMD EPYC).", "r²SCAN relaxation (6 atoms, 968 k-points, 4 steps): 8 s on 16 vCPUs (AMD EPYC).", "r²SCAN single point with band energies (6 atoms, 486 k-points, bands at 234 k-points): 16 s on 4 vCPUs (AMD EPYC).", "Together these used 7.3 vCPU-minutes."]}}